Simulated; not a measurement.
{"material": "amorphous SiO₂/largely crystalline HfO₂ with an oxide layer of 50% In and 50% Mo", "family": "dipole layers between amorphous silica and largely crystalline hafnia", "design": {"dopant": "Mo", "codopant": "In", "share": 50}, "added_cations_1e14_per_cm2": {"In": 3.63, "Mo": 3.63}, "method": "Learned potentials made this structure. NEP89 quenched the two films, and PET-MAD relaxed them, and then, with every mass set to 25 u, melted the middle of the stack at 5000 K, held it at 3200 K for 4.5 ps, cooled it to 1400 K in 9 ps and then to 100 K, and relaxed it. r²SCAN at 500 eV (PAW, Γ point, dipole correction) then relaxed it for up to 12 steps, towards 0.12 eV/Å. Atoms tagged 0 stayed where the potentials put them, and those tagged 2 moved as one body. The undoped stacks' and crystalline oxides' values were calculated beforehand in the DFT code, with the same PAW files. A threshold shift is the vacuum step of a blank, which is the same stack with a layer of HfO₂, less this stack's.", "check_against_measurements": "This method missed its check: for six elements, differences between mean shifts were 0.32 V off, where 0.25 was allowed and predicting no change gives 0.44. That supports a large change's direction, and not its size. The other quantities are unchecked. No measured shift was compared for In. No measured shift was compared for Mo.", "limits": "There is no silicon channel, gate metal or fixed charge, and the layer was put at the interface by hand. The potentials have no explicit long-range electrostatics. PET-MAD's energies favour large dipoles more than r²SCAN's do, so it probably exaggerates differences between layers. The slab's free faces can set its gap. The melt's height is fixed by an assumed volume for each oxide, which the added thickness mostly repeats.", "note": "This is one small glass. Its step scatters from glass to glass by 0.6 to 1.2 V, depending on the layer, so only the mean of many is a prediction. A state's shares are as the DFT code divides it among the atoms, and another division would give other shares.", "zero_of_the_shifts": "The blank only adds HfO₂ to HfO₂, which should shift nothing, yet its vacuum step lies 0.26 ± 0.05 V from that of the stack with no layer, for an unknown cause. So the zero of these shifts is unsure by about that much, and those from the blank were mostly more negative than the measured ones. This layer's mean shift is negative from the blank and positive from the stack with no layer, so the calculation doesn't show which way it moves a threshold.", "threshold_shift_of_all_cells_V": {"mean": -0.236, "standard_error": 0.079, "cells": 126, "mean_from_the_stack_with_no_layer": 0.022}, "r2SCAN": {"vacuum_step_hafnia_less_silica_eV": -0.408, "slab_gap_eV": 2.409, "highest_filled_state_shares": {"O": 0.93, "Si": 0.0, "Hf": 0.07, "Mo": 0.0, "In": 0.0}, "lowest_empty_state_shares": {"O": 0.39, "Si": 0.0, "Hf": 0.04, "Mo": 0.54, "In": 0.02}, "threshold_shift_V": -1.209, "largest_force_left_eV_per_angstrom": 0.102, "dopants": {"In": {"effective_coordination_number": 4.72, "oxygen_bond_angstrom": 2.103, "share_of_its_oxygens_on_Si": 0.65, "share_of_its_oxygens_on_Hf": 0.18}, "Mo": {"effective_coordination_number": 4.16, "oxygen_bond_angstrom": 1.799, "share_of_its_oxygens_on_Si": 0.06, "share_of_its_oxygens_on_Hf": 0.72}}, "Si_O_Si_bridges": 42, "oxygens_on_one_Si": 12, "O_O_bonds": 0}, "structure_from_the_learned_potentials": {"cell_angstrom": [10.5, 10.5, 30.0], "elements": "O O O O Si O Si O O O O O Si O O Si Si Si O Si Si O O O Si O Si O O Si O O O Si O O O O O Si Si O O Si O O O O O Si Si O O O O O O Si Si O Si O O O Si Si O O Si O O Si O O Hf Hf O O O O O O O O O Hf Hf O Hf O Hf Hf Hf Hf O O Hf O Hf O O O O O O O O Hf Hf O Hf Hf Hf O O O Hf O O O O O O Hf O Hf O O O O O O Hf Hf O O O Hf O O O O Hf Hf O Mo O O O O O O O O O Mo O O O O In In In O O In O Mo O Mo", "tags": "10110000110111101011100100001110110111110001000101110100000011100101001011211212112221121211122221221211121222221122222121121111121221211112221211111111111111111111111111", "positions_angstrom": [[4.802, 6.881, 10.69], [8.443, 6.073, 7.856], [5.887, 4.155, 12.057], [5.269, 9.337, 11.583], [9.724, 2.888, 8.337], [2.887, 0.908, 8.041], [4.263, 3.494, 7.009], [10.034, 6.24, 5.846], [0.779, 9.523, 10.021], [0.928, 0.527, 12.232], [4.219, 4.968, 6.342], [9.976, 6.625, 10.221], [3.31, 1.876, 9.325], [7.405, 1.191, 16.441], [0.985, 5.59, 12.159], [7.697, 0.242, 5.867], [8.218, 1.823, 12.95], [8.454, 5.959, 6.222], [7.111, 10.341, 9.811], [3.658, 3.07, 16.428], [1.89, 1.889, 12.078], [3.634, 6.554, 8.204], [2.22, 6.694, 6.04], [8.553, 0.804, 11.718], [1.938, 1.7, 6.955], [7.77, 4.581, 5.632], [6.352, 8.117, 6.126], [4.83, 7.526, 5.982], [7.831, 5.063, 10.3], [4.099, 9.911, 10.587], [6.972, 2.486, 10.323], [3.028, 2.708, 6.253], [8.899, 8.732, 8.972], [9.043, 5.608, 9.32], [8.655, 2.882, 7.149], [9.236, 1.742, 9.398], [0.928, 2.903, 12.942], [10.459, 4.385, 15.327], [2.161, 2.207, 10.463], [7.958, 1.186, 10.232], [7.491, 9.409, 8.51], [9.236, 10.458, 5.423], [0.541, 7.594, 7.94], [1.245, 9.598, 11.558], [6.641, 9.567, 5.394], [3.904, 3.24, 8.601], [10.012, 4.357, 8.972], [3.905, 8.878, 9.349], [6.643, 8.289, 7.709], [3.599, 7.29, 9.625], [7.183, 3.86, 11.195], [2.85, 9.642, 11.552], [7.672, 0.173, 7.501], [0.658, 8.197, 12.126], [0.144, 10.117, 7.708], [0.609, 8.67, 5.539], [5.844, 3.1, 6.838], [0.024, 8.908, 8.788], [0.727, 7.261, 6.34], [7.322, 1.73, 5.314], [0.807, 6.826, 11.195], [2.575, 0.685, 20.004], [2.158, 7.006, 10.297], [1.306, 0.767, 5.783], [0.179, 10.134, 6.078], [5.222, 7.709, 12.026], [0.671, 2.4, 7.756], [8.414, 3.367, 12.29], [3.73, 6.478, 6.606], [7.495, 7.1, 5.58], [4.381, 0.92, 10.114], [7.357, 3.101, 6.221], [5.576, 0.612, 18.79], [0.315, 4.345, 18.528], [7.435, 7.053, 24.258], [0.94, 3.658, 20.479], [10.228, 7.081, 19.152], [8.583, 1.804, 24.685], [10.171, 8.861, 21.07], [8.909, 3.555, 22.872], [7.558, 1.526, 20.842], [5.101, 10.319, 14.87], [3.333, 5.3, 24.683], [0.936, 3.551, 22.68], [0.896, 8.803, 24.638], [4.096, 1.914, 19.361], [9.147, 8.72, 19.264], [8.584, 8.802, 24.686], [6.86, 3.375, 20.589], [6.184, 3.556, 22.673], [1.459, 5.123, 17.046], [3.801, 5.145, 19.39], [1.222, 6.946, 20.505], [7.436, 3.554, 24.259], [3.339, 8.807, 24.682], [6.143, 8.805, 24.627], [4.775, 8.806, 23.152], [0.004, 0.741, 16.15], [10.027, 8.804, 23.163], [3.338, 1.804, 24.681], [3.842, 4.672, 13.89], [3.655, 3.554, 22.864], [4.966, 1.692, 21.114], [2.285, 5.294, 20.875], [2.643, 3.313, 19.468], [3.659, 7.054, 22.872], [7.704, 7.144, 18.693], [4.774, 1.806, 23.152], [7.438, 0.052, 24.259], [0.894, 1.805, 24.64], [10.026, 1.805, 23.164], [2.188, 3.552, 24.262], [6.318, 0.031, 20.613], [8.616, 5.642, 14.035], [8.908, 7.057, 22.867], [6.138, 5.304, 24.63], [2.188, 7.054, 24.263], [6.185, 7.052, 22.671], [0.937, 7.056, 22.678], [5.161, 6.51, 15.637], [3.658, 0.056, 22.865], [4.91, 5.552, 21.051], [5.105, 8.785, 21.044], [2.193, 0.053, 24.264], [5.776, 9.151, 17.155], [6.231, 7.101, 20.523], [4.9, 2.708, 15.45], [10.218, 5.275, 20.963], [8.228, 4.976, 17.07], [0.891, 5.308, 24.631], [7.556, 8.944, 20.4], [8.581, 5.306, 24.682], [4.772, 5.303, 23.154], [6.251, 7.343, 17.224], [6.142, 1.806, 24.626], [2.086, 8.808, 20.621], [3.299, 1.78, 12.82], [8.914, 5.316, 19.177], [2.24, 6.288, 18.562], [8.911, 0.054, 22.873], [0.937, 0.053, 22.683], [6.186, 0.053, 22.673], [5.455, 0.561, 16.615], [10.022, 5.307, 23.158], [6.561, 7.734, 12.892], [3.817, 6.272, 14.517], [0.14, 10.273, 19.095], [9.096, 1.775, 14.278], [8.39, 3.467, 19.363], [3.632, 4.492, 17.25], [8.789, 9.503, 17.342], [7.841, 7.338, 15.889], [3.756, 1.665, 17.305], [0.298, 1.741, 20.973], [6.655, 1.455, 13.246], [8.964, 5.955, 15.79], [3.957, 7.434, 13.088], [10.48, 6.589, 16.504], [5.306, 3.573, 19.259], [5.14, 6.663, 18.773], [4.964, 2.804, 13.349], [10.123, 4.558, 13.156], [6.472, 9.742, 13.523], [2.119, 3.224, 15.939], [7.496, 5.441, 20.659], [0.517, 2.373, 14.985], [2.341, 6.396, 15.423], [8.808, 0.163, 16.003], [8.363, 9.724, 14.577], [1.109, 10.389, 20.572]]}, "structure_after_r2SCAN": {"cell_angstrom": [10.5, 10.5, 30.0], "elements": "O O O O Si O Si O O O O O Si O O Si Si Si O Si Si O O O Si O Si O O Si O O O Si O O O O O Si Si O O Si O O O O O Si Si O O O O O O Si Si O Si O O O Si Si O O Si O O Si O O Hf Hf O O O O O O O O O Hf Hf O Hf O Hf Hf Hf Hf O O Hf O Hf O O O O O O O O Hf Hf O Hf Hf Hf O O O Hf O O O O O O Hf O Hf O O O O O O Hf Hf O O O Hf O O O O Hf Hf O Mo O O O O O O O O O Mo O O O O In In In O O In O Mo O Mo", "tags": "10110000110111101011100100001110110111110001000101110100000011100101001011211212112221121211122221221211121222221122222121121111121221211112221211111111111111111111111111", "positions_angstrom": [[4.803, 6.844, 10.669], [8.443, 6.073, 7.856], [5.923, 4.117, 12.077], [5.284, 9.29, 11.574], [9.724, 2.888, 8.337], [2.887, 0.908, 8.041], [4.263, 3.494, 7.009], [10.034, 6.24, 5.846], [0.771, 9.5, 10.033], [0.952, 0.463, 12.242], [4.219, 4.968, 6.342], [9.98, 6.625, 10.211], [3.323, 1.862, 9.327], [7.375, 0.945, 16.389], [1.029, 5.514, 12.084], [7.697, 0.242, 5.867], [8.248, 1.774, 12.933], [8.454, 5.959, 6.222], [7.113, 10.336, 9.809], [3.68, 2.853, 16.383], [1.926, 1.815, 12.075], [3.634, 6.554, 8.204], [2.22, 6.694, 6.04], [8.605, 0.775, 11.691], [1.938, 1.7, 6.955], [7.77, 4.581, 5.632], [6.352, 8.117, 6.126], [4.83, 7.526, 5.982], [7.842, 5.046, 10.305], [4.12, 9.884, 10.589], [6.999, 2.473, 10.328], [3.028, 2.708, 6.253], [8.899, 8.734, 8.964], [9.042, 5.605, 9.324], [8.655, 2.882, 7.149], [9.249, 1.734, 9.386], [0.977, 2.822, 12.946], [10.51, 4.246, 15.306], [2.172, 2.165, 10.462], [7.979, 1.173, 10.227], [7.491, 9.409, 8.51], [9.236, 10.458, 5.423], [0.541, 7.594, 7.94], [1.262, 9.538, 11.565], [6.641, 9.567, 5.394], [3.904, 3.24, 8.601], [10.012, 4.357, 8.972], [3.927, 8.866, 9.337], [6.643, 8.289, 7.709], [3.607, 7.284, 9.622], [7.22, 3.838, 11.215], [2.864, 9.581, 11.535], [7.672, 0.173, 7.501], [0.681, 8.137, 12.131], [0.144, 10.117, 7.708], [0.609, 8.67, 5.539], [5.844, 3.1, 6.838], [0.024, 8.908, 8.788], [0.727, 7.261, 6.34], [7.322, 1.73, 5.314], [0.824, 6.784, 11.178], [2.549, 0.312, 19.877], [2.16, 7.007, 10.273], [1.306, 0.767, 5.783], [0.179, 10.134, 6.078], [5.259, 7.652, 12.005], [0.671, 2.4, 7.756], [8.451, 3.324, 12.289], [3.73, 6.478, 6.606], [7.495, 7.1, 5.58], [4.395, 0.895, 10.104], [7.357, 3.101, 6.221], [5.567, 0.259, 18.736], [0.331, 4.066, 18.464], [7.417, 6.688, 24.209], [0.93, 3.32, 20.426], [10.198, 6.753, 19.109], [8.564, 1.439, 24.637], [10.149, 8.513, 21.017], [8.891, 3.19, 22.824], [7.536, 1.207, 20.789], [5.176, 10.146, 14.789], [3.314, 4.935, 24.635], [0.917, 3.186, 22.631], [0.878, 8.438, 24.59], [4.073, 1.562, 19.303], [9.14, 8.4, 19.217], [8.566, 8.437, 24.637], [6.841, 3.056, 20.534], [6.165, 3.191, 22.625], [1.461, 4.916, 17.026], [3.787, 4.817, 19.374], [1.195, 6.624, 20.47], [7.417, 3.189, 24.211], [3.32, 8.442, 24.634], [6.124, 8.44, 24.578], [4.756, 8.441, 23.104], [-0.025, 0.6, 16.177], [10.008, 8.439, 23.115], [3.319, 1.439, 24.633], [3.744, 4.532, 13.713], [3.636, 3.189, 22.816], [4.919, 1.323, 21.055], [2.252, 4.948, 20.833], [2.634, 2.965, 19.436], [3.64, 6.689, 22.824], [7.673, 6.833, 18.643], [4.756, 1.441, 23.104], [7.42, -0.313, 24.21], [0.875, 1.44, 24.592], [10.008, 1.44, 23.116], [2.17, 3.187, 24.214], [6.308, -0.301, 20.579], [8.719, 5.599, 13.984], [8.889, 6.692, 22.819], [6.12, 4.94, 24.581], [2.17, 6.689, 24.215], [6.166, 6.687, 22.623], [0.919, 6.692, 22.63], [5.245, 6.13, 15.536], [3.64, -0.308, 22.817], [4.914, 5.191, 21.004], [5.102, 8.429, 20.992], [2.174, -0.312, 24.216], [5.68, 8.803, 17.046], [6.216, 6.774, 20.48], [4.914, 2.622, 15.38], [10.198, 4.921, 20.906], [8.265, 4.769, 16.968], [0.872, 4.943, 24.582], [7.548, 8.623, 20.349], [8.562, 4.942, 24.634], [4.753, 4.938, 23.106], [6.22, 7.014, 17.181], [6.124, 1.442, 24.578], [2.08, 8.461, 20.651], [3.343, 1.649, 12.778], [8.892, 4.999, 19.124], [2.236, 6.029, 18.562], [8.892, -0.311, 22.825], [0.918, -0.312, 22.635], [6.167, -0.312, 22.624], [5.458, 0.242, 16.599], [10.004, 4.942, 23.11], [6.651, 7.656, 12.774], [3.848, 6.082, 14.45], [0.15, 9.884, 19.031], [9.104, 1.676, 14.266], [8.366, 3.147, 19.277], [3.618, 4.246, 17.247], [8.746, 9.276, 17.322], [7.85, 7.187, 15.89], [3.808, 1.423, 17.211], [0.307, 1.368, 20.913], [6.69, 1.382, 13.195], [9.002, 5.837, 15.758], [4.046, 7.351, 13.112], [10.521, 6.439, 16.482], [5.285, 3.228, 19.21], [5.127, 6.326, 18.729], [4.992, 2.708, 13.311], [10.221, 4.484, 13.157], [6.587, 9.652, 13.458], [2.13, 2.998, 15.913], [7.497, 5.11, 20.608], [0.502, 2.218, 14.978], [2.417, 6.24, 15.419], [8.818, -0.049, 16.009], [8.452, 9.567, 14.521], [1.101, 10.04, 20.525]]}, "run_times": ["melt and quench of 2 cells with the learned potential PET-MAD, 64 runs (170 atoms): 1,964 to 9,350 s each on 4 vCPUs (AMD EPYC, Intel Xeon).", "r²SCAN relaxation, 128 runs (170 atoms): 116 to 1,309 s each on 16 vCPUs (AMD EPYC, Intel Xeon).", "HSE06 single point, 4 runs (170 atoms): 805 to 995 s each on 16 vCPUs (Intel Xeon)."]}